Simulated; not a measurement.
{"formula": "Zr2CuSi4", "space_group": "Cmcm", "property": "pair of antisites", "of": {"defect": "Cu and Si on each other's sites", "charge": 0}, "method": {"name": "r²SCAN supercell, relaxed in a fixed cell", "program": "dft", "known_error": "It wasn't checked against measurement; in our tests larger cells changed it by up to 0.52 eV, and may change it by more where the two atoms aren't neighbours or leave their sites."}, "notes": ["Two nearby atoms of unlike elements, from among Cu, Si and Zr, were exchanged in a supercell of 70 atoms that repeats every 8.2 Å, and all atoms were relaxed in the fixed cell.", "An element's sites are numbered in the order in which the structure lists them."], "values": {"energy_to_exchange_two_nearby_atoms_eV": 0.87}, "structure": {"cell": {"a": 3.692, "b": 32.987, "c": 3.678}, "sites": [["Zr", "4c", 0, 0.047, 0.25], ["Zr", "4c", 0, 0.3232, 0.25], ["Cu", "4c", 0, 0.75, 0.25], ["Si", "4c", 0, 0.2043, 0.25], ["Si", "4c", 0, 0.4765, 0.25], ["Si", "4c", 0, 0.6125, 0.25], ["Si", "4c", 0, 0.8872, 0.25]], "relaxed_in": "r²SCAN", "starting_structure": "a calculated one from the Materials Project"}, "ground_state": {"method": "r²SCAN", "program": "dft", "energy_above_hull_meV_per_atom": 6, "magnetic_order": "none"}, "notes_on_the_results": {"notes": ["The cheapest pair is Cu–Si2 (7.69 Å), whose exchange takes 0.87 eV.", "The mean distance to the atoms that were nearest to each site goes from 2.49 to 2.52 Å with Si on Cu's site (4 Cu and 4 Si) and from 2.40 to 2.29 Å with Cu on Si2's site (2 Si).", "A learned potential (PET-OMat) gave DFT its first guesses, and found no other low minimum by pushing the atoms around this pair, leaving aside any in which it goes back. Also relaxed: Cu–Si4 (4.53 Å), 0.33 eV higher; Cu–Si3 (4.53 Å), 0.43 eV higher; Cu–Si1 (2.38 Å), 0.70 eV higher. That comparison is only on the relaxation's coarser k-points. Further pairs were relaxed only with that potential, which puts Si2–Zr1 (2.72 Å), Si1–Zr2 (2.76 Å), Si4–Zr2 (2.81 Å) and 9 more higher, though it can misrank them."]}, "run_times": {"this_property": ["The learned potential PET-OMat, relaxations of a supercell with an antisite pair (70 atoms, 16 defect positions): 76 s on 16 vCPUs (AMD EPYC).", "r²SCAN relaxation in a fixed cell, 5 runs (70 atoms, 16 k-points): from 45 s (4 steps) to 64 s (5 steps) on 16 vCPUs (AMD EPYC), summing to 4.3 min.", "r²SCAN single point, 10 runs: from 31 s (14 atoms, 735 k-points) to 3.5 min (70 atoms, 147 k-points) on 16 vCPUs, summing to 16 min.", "r²SCAN single point (14 atoms, 80 k-points): 15 s on 4 vCPUs (AMD EPYC).", "Together these used 5.6 vCPU-hours.", "Its runs, timed or not, include those on the perfect crystal."]}}